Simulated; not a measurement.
{"formula": "AgMn2Te4", "space_group": "Fd-3m", "property": "plasma frequency and Fermi velocity", "method": {"name": "r²SCAN+rVV10", "program": "The DFT code and BoltzTraP2 26.3.1", "known_error": "In our tests on 28 metals, its plasma frequencies missed the measured ones by 13% in the median and were mostly too high, most of all in the magnets Fe and FeSn, at 1.7 and 2.6 times the measured."}, "notes": ["BoltzTraP2 interpolated the bands from 145 irreducible k-points. The sums over the Fermi surface are at 300 K, without spin–orbit coupling. The plasma frequency is Drude's, unscreened. All electrons are taken to have one mean free path λ, which isn't calculated. Correlations that make electrons heavier are left out.", "These are the figures of the magnetic order that is given, and can change much with that order.", "The remaining notes are on the crystal's structure and ground state.", "r²SCAN+rVV10 can give a metal moments that are too large, or that the real one lacks, and can choose the wrong order."], "structure": {"origin_choice": 2, "cell": {"a": 11.519}, "sites": [["Ag", "8a", 0.125, 0.125, 0.125], ["Mn", "16d", 0.5, 0.5, 0.5], ["Te", "32e", 0.2609, 0.2609, 0.2609]], "relaxed_in": "r²SCAN+rVV10", "starting_structure": "a calculated one, made by putting other elements into a structure from the Materials Project or the Crystallography Open Database and relaxing it with the learned potential PET-OMat"}, "values": {"plasma_frequency_eV": 2.82, "rms_fermi_velocity_1e5_m_per_s": 4.35, "resistivity_times_mean_free_path_1e-16_ohm_m2": 28.9, "spin_polarisation_of_current_percent": 87}, "ground_state": {"method": "r²SCAN+rVV10", "program": "dft", "energy_above_hull_meV_per_atom": 15, "magnetic_order": "ferromagnetic"}, "notes_on_the_results": {"notes": ["The mean plasma frequency is 2.72 eV for the majority spin and 0.72 eV for the minority spin, which add in squares. In these sums the two spins have 0.40 and 0.04 states per eV and atom, with root-mean-square velocities of 4.42 and 3.65 × 10⁵ m/s. With one relaxation time, the current's spin polarisation is 87%, in favour of the majority spin."]}, "run_times": {"this_property": ["r²SCAN+rVV10 single point with band energies, 7 runs (14 atoms, 6×6×6 k-mesh, spin-polarised): from 13 s (bands at 16 k-points) to 71 s (bands at 320 k-points) on 16 vCPUs (AMD EPYC), summing to 5.0 min.", "BoltzTraP2, band interpolation and Boltzmann transport, 4 runs (14 atoms, 12 bands): from 5 s (16 irreducible k-points) to 8 s (72 irreducible k-points) on 4 vCPUs (AMD EPYC), summing to 25 s.", "Together these used 81 vCPU-minutes."]}}